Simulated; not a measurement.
{"material": "amorphous Zn₇₉In₁₃Mg₈ oxide", "nominal_atomic_percent": {"In": 6.3, "Mg": 3.87, "O": 51.57, "Zn": 38.26}, "how_its_cells_were_made": "The learned potential PET-MAD-S 1.6 cooled 6 melts of about 100 atoms (starting temperature 2200 to 2800 K) at 50 to 150 K/ps, with its pressure corrected to DFT's, to 45% of their starting temperature, and then to 300 K in a few ps. VASP, in r²SCAN+rVV10 without spin, then relaxed each glass's atoms and volume at 0 K. Springs kept the hot anions from pairing. So fast a quench leaves more disorder than a real glass has, and the composition may really crystallise or unmix.", "cell": "Number 3 of 6. One cell's values scatter about the glass's.", "atoms_in_the_cell": {"In": 6, "Mg": 4, "O": 51, "Zn": 38}, "structure": {"method": "A learned potential's quench, last relaxed in r²SCAN+rVV10 by our DFT code.", "cubic_cell_side_angstrom": 10.621, "positions_angstrom": {"In": [[6.66, 1.37, 2.72], [9.17, 4.08, 1.89], [6.73, 3.67, 10.41], [6.26, 1.06, 8.54], [5.84, 8.34, 2.72], [0.77, 1.77, 1.85]], "Mg": [[4.53, 3.72, 8.44], [1.72, 8.29, 8.39], [1.09, 2.75, 9.33], [5.9, 9.4, 0.02]], "O": [[7.74, 5.47, 2.73], [8.73, 6.79, 8.31], [2.84, 6.23, 1.58], [2.1, 0.91, 0.19], [5.37, 4.23, 1.32], [4.23, 9.03, 1.54], [2.34, 3.28, 2.38], [1.43, 4.41, 5.4], [5.85, 10.57, 6.7], [8.83, 3.13, 6.07], [8.94, 7.93, 0.66], [6.87, 8.13, 4.53], [0.74, 6.08, 10.09], [2.44, 1.99, 7.99], [2.7, 3.89, 10.14], [10.22, 2.86, 3.33], [0.16, 0.71, 5.91], [10.32, 1.26, 8.92], [3.33, 1.8, 5.39], [7.82, 2.33, 9.15], [6.73, 5.52, 5.9], [3.61, 7.14, 5.32], [8.01, 0.68, 4.14], [3.25, 4.84, 7.51], [8.89, 9.17, 6.57], [9.92, 0.36, 1.1], [5.03, 2.35, 9.83], [5.87, 5.11, 9.0], [1.92, 0.44, 3.01], [9.67, 8.79, 3.37], [1.11, 7.23, 6.9], [5.96, 7.34, 0.38], [5.72, 2.72, 7.17], [4.58, 1.46, 2.15], [6.05, 2.89, 4.21], [0.13, 5.59, 2.35], [5.12, 6.4, 3.15], [0.05, 9.14, 8.89], [5.71, 7.78, 7.52], [0.0, 3.17, 0.47], [2.61, 9.6, 7.08], [4.68, 10.26, 9.32], [7.37, 9.79, 9.23], [7.76, 2.51, 1.35], [1.59, 7.93, 3.88], [10.6, 4.07, 8.09], [3.2, 7.39, 9.36], [1.2, 8.81, 1.03], [8.4, 4.97, 0.05], [6.85, 9.95, 1.77], [9.61, 6.19, 5.26]], "Zn": [[2.32, 5.54, 9.08], [3.15, 6.82, 3.41], [0.86, 9.47, 2.91], [7.85, 6.34, 4.47], [4.7, 5.99, 1.18], [9.75, 5.34, 9.29], [9.06, 1.65, 10.53], [2.87, 7.95, 0.6], [7.65, 6.52, 0.94], [6.0, 4.54, 3.17], [10.49, 7.0, 3.74], [9.52, 1.72, 4.8], [6.95, 3.56, 5.89], [1.98, 0.75, 6.47], [2.12, 8.49, 5.61], [9.82, 7.44, 6.79], [4.46, 9.39, 7.55], [7.11, 5.95, 7.75], [8.86, 8.5, 9.42], [5.05, 6.88, 9.18], [2.57, 3.27, 6.51], [7.14, 9.13, 7.32], [3.9, 2.99, 0.89], [3.42, 1.09, 9.39], [10.22, 4.57, 6.2], [8.78, 9.57, 1.79], [0.11, 7.2, 0.89], [10.12, 10.48, 7.51], [3.27, 1.96, 3.54], [1.06, 4.2, 3.57], [3.29, 0.04, 1.58], [8.39, 9.51, 4.7], [9.3, 2.56, 7.85], [5.46, 7.01, 5.64], [5.23, 1.54, 5.71], [2.38, 5.94, 6.21], [0.59, 10.27, 10.36], [1.57, 4.78, 0.93]]}}, "density": {"method": "The volume that VASP's r²SCAN+rVV10 gave after the learned potential's quench.", "known_error": "It was 4% from the measured density (root mean square) in 45 oxide glasses and dense films.", "g_per_cm3": 5.66}, "thermal_conductivity": {"method": "Calculated by the harmonic theory of Allen and Feldman, in r²SCAN+rVV10 without spin, by our plane-wave PAW DFT code. That relaxed the cell's atoms again at its volume, to 0.003 eV/Å, and found its force constants by perturbation theory, at 500 eV and Γ. They were interpolated to 4×4×4 wavevectors, with the long-ranged forces of the Born charges. A mode's diffusivity sums its couplings to the others by the heat flux, and we gave that sum's delta function a Gaussian's standard deviation of 1 meV, which is four spacings of the lower half of the modes. The modes have Bose–Einstein statistics, and the structure is frozen at every temperature. Anharmonicity, the long free paths of sound waves, any electrons' heat and a film's interfaces are left out.", "known_error": "It usually reads low, and it failed its check on films. For about 55 bulk oxide glasses at room temperature, it gave a median 0.8 of the measured value, and 0.65 to 1.1 for eight in ten. About a quarter of those were measured as diffusivities, which we multiplied by our own heat capacities. For 19 oxide and nitride films the median was 0.8 too, but that range was 0.5 to 1.6, and it predicted the changes between one laboratory's films no better than assuming none. In–Zn and In–Ga–Zn oxides read 0.45 to 0.75, and no oxide of Hf or Zr could be checked. Other temperatures are nearly unchecked, and the cold values can be much lower still, as Si₃N₄'s was at 100 K.", "at_300_k_w_per_m_k": 0.838, "along_x_y_and_z_at_300_k_w_per_m_k": [0.851, 0.819, 0.845], "by_temperature_w_per_m_k": {"100 K": 0.493, "150 K": 0.636, "200 K": 0.731, "250 K": 0.795, "300 K": 0.838, "400 K": 0.889, "500 K": 0.916, "600 K": 0.932}}, "dielectric_response": {"method": "Perturbation theory in r²SCAN+rVV10 by our DFT code, on a shifted 2×2×2 mesh, with the ions' part from the harmonic modes at Γ. One soft mode can dominate that part in a cell.", "known_error": "These weren't themselves checked against measurements. In 356 oxide cells both constants were a median 2% above those of a method in VASP, whose static constant erred by about 25% against measured oxides. That one was 1.6 to 1.8 times too high for five of nine films with much La or Zr, and only 0.4 to 0.6 of the four highest measured constants, those of Nb₂O₅, SrTa₂O₆, LaLuO₃ and a bismuth borate.", "electronic_dielectric_constant": 4.28, "static_dielectric_constant": 12.5, "mean_born_charges_e": {"In": 3.11, "Mg": 2.06, "O": -2.08, "Zn": 2.09}}, "notes_on_the_results": {"remarks": ["2 of the 6 melts showed Bragg peaks at first, and ended amorphous only when cooled again, faster."]}, "run_times": ["r²SCAN+rVV10 relaxation, perturbation theory with a field and Allen–Feldman sums in our DFT code (99 atoms): 574 s on 16 vCPUs (AMD EPYC)."]}